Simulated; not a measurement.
{"formula": "CuI", "space_group": "F-43m", "property": "the band gap in LAK, TASK, mTASK or HLE17, semilocal stand-ins for a hybrid", "method": {"name": "a meta-GGA made for gaps, starting from the crystal as relaxed in r²SCAN+rVV10", "program": "VASP 6.6.1", "settings": {"functional": "mTASK"}, "run_in": "mTASK", "in_general": "Each meta-GGA is self-consistent on the ground state's structure and magnetic order, without spin–orbit coupling. In our tests against measured gaps, mean errors for s–p semiconductors and wide-gap insulators were: TASK +0.1 and −0.5 eV, mTASK +0.4 and +0.5, LAK −0.2 and −2.4, HLE17 −0.3 and −1.7, and r²SCAN −0.6 and −2.5. All were low for oxides with empty d shells, and TASK averaged −0.7 in oxides and fluorides. VASP gives the levels, and our own scripts find the band edges. Any check in GPAW calls Libxc through a wrapper of our own for LAK and HLE17, and makes some of its PAW files afresh."}, "values": {"band_gap_in_mTASK_in_eV": 2.72, "excess_of_the_least_direct_gap_over_the_band_gap_in_mTASK_in_eV": 0}, "structure": {"cell": {"a": 5.981}, "sites": [["Cu", "4a", 0, 0, 0], ["I", "4c", 0.25, 0.25, 0.25]], "relaxed_in": "r²SCAN+rVV10", "starting_structure": "a measured one from the Crystallography Open Database"}, "notes_on_the_results": {"notes": ["Band gap in mTASK, by VASP, on the structure that r²SCAN+rVV10 gave: 2.72 eV, direct, at Γ.", "Band gap in r²SCAN+rVV10 itself, by our DFT code in the ground state: 1.67 eV, direct, at Γ."]}, "run_times": {"this_calculation": ["VASP, mTASK ground state and band-edge search (2 atoms, 6×6×6 k-mesh): 56 s on 16 vCPUs (AMD EPYC)."]}}